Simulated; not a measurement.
{"formula": "Se", "space_group": "P3_221", "property": "relaxed structure and ground state", "method": {"name": "PBEsol", "program": "dft", "in_general": "The crystal is relaxed with density functional theory in a plane-wave PAW code, using PBEsol, a GGA functional, with spin. DFT starts from a learned potential's guess (PET-MAD or PET-OMat) where that lies near the starting structure, and from the starting structure too where the guess goes far. A few collinear magnetic orders are tried wherever a moment survives, and the relaxation keeps the starting symmetry unless such an order lowers it. All this is at 0 K, for perfectly ordered crystals, without zero-point energy, spin–orbit coupling, a Hubbard U or long-range dispersion forces."}, "structure": {"cell": {"a": 4.04, "c": 5.12}, "sites": [["Se", "3a", 0.2486, 0, "2/3"]], "relaxed_in": "PBEsol", "starting_structure": "a measured one from the Crystallography Open Database", "before_relaxation": {"space_group": "P3_221", "cell": {"a": 4.355, "c": 4.949}, "sites": [["Se", "3a", 0.217, 0, "2/3"]]}}, "values": {"volume_Å3_per_atom": 24.13, "density_g_per_cm3": 5.44, "formation_energy_eV_per_atom": -0.001, "band_gap_eV": 0.4, "least_direct_gap_eV": 0.45, "magnetic_order": "none"}, "measured": ["Measured at an unlisted temperature: a = 4.355 Å and c = 4.949 Å (Wyckoff, Crystal Structures, volume 1, 1963; COD 9008579). The relaxed volume is 11.0% smaller. In the measured cell, the relaxed fractional coordinates put every atom within 0.14 Å of its measured place."], "notes_on_the_results": {"notes": ["Relaxed Se: space group P3_221, 3 atoms in the primitive cell, 24.13 Å³ per atom, 5.44 g/cm³", "Neighbours: Se has 2 Se at 2.44 Å (104° apart).", "The strongest bonds, judged by their lengths, form chains, and the shortest contact between those is Se–Se at 3.18 Å.", "Formation energy: −0.001 eV per atom, from trigonal Se (space group P3_121).", "Magnetism: no moments survive from a start with parallel spins.", "Band gap (PBEsol): 0.40 eV, indirect, from a point near k = (0.37, 0.26, 0.5) to H. At their nearest, the two edges' k-points lie 0.11 Å⁻¹ apart. The least direct gap is 0.45 eV, at H. Here k is in the reciprocal axes of the conventional cell."]}, "run_times": {"this_calculation": ["PBEsol single point (3 atoms, 5×5×5 k-mesh, spin-polarised): 6 s on 4 vCPUs (Intel Xeon).", "PBEsol relaxation, 3 runs (3 atoms): from 12 s (288 k-points, 5 steps) to 25 s (486 k-points, 7 steps) on 4 vCPUs (Intel Xeon), summing to 59 s.", "PBEsol single point with band energies, 2 runs (3 atoms, 384 k-points): 4 s (bands at 21 k-points) and 9 s (bands at 196 k-points) on 4 vCPUs (Intel Xeon).", "Together these used 5.2 vCPU-minutes."]}}